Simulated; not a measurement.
{"formula": "KZnPuTe3", "space_group": "Cmcm", "property": "electric field gradients and quadrupole couplings", "method": {"name": "r²SCAN+rVV10", "program": "dft", "known_error": "In our tests on 74 crystals, none a known magnet or with a U, 83 quadrupole couplings lay typically 10% from the measured ones, but small ones can be far off, and in four salts with nearly degenerate d orbitals Fe's Mössbauer splittings were mostly 1.6 to 3 times too large."}, "notes": ["The gradients are for atoms at rest. Vzz is the tensor's principal value of largest size. A coupling is the size of eQVzz/h, for the isotope's tabulated quadrupole moment Q (Stone, IAEA, INDC(NDS)-0833, 2021). A site's number counts its element's sites in the structure's order.", "Spin–orbit coupling is left out, which can move the gradients at and beside Pu and Te. In our tests it moved some heavy elements' by next to nothing, and Bi's in Bi₂Se₃ by over half.", "The gradients are those of the magnetic state, whose order, uneven filling of the orbitals or slight distortion can give a site a gradient or an asymmetry that the structure's symmetry forbids. Where it makes a site's atoms differ, the largest is given. An NQR line leaves out the hyperfine field of that order, which would split it.", "The remaining notes are on the crystal's structure and ground state.", "A partly filled 5f shell has several states in r²SCAN, and a calculation can end in one that is up to 0.1 eV per atom above the lowest, with another gap and another ranking of the magnetic orders.", "r²SCAN+rVV10 can choose the wrong magnetic order, or give one to a crystal that really has none."], "caution": "Some of these results are doubtful; see the notes after them.", "values": {"sites": {"K": {"Vzz_1e21_V_per_m2": -0.33, "asymmetry": 0.16, "isotope": "39K", "quadrupole_coupling_size_MHz": 0.48, "highest_NQR_line_MHz": 0.241}, "Zn": {"Vzz_1e21_V_per_m2": -3.03, "asymmetry": 0.53, "Vzz_axis": "along c", "isotope": "67Zn", "quadrupole_coupling_size_MHz": 8.94, "highest_NQR_line_MHz": 2.56}, "Pu": {"Vzz_1e21_V_per_m2": null}, "Te1": {"Vzz_1e21_V_per_m2": -20.3, "asymmetry": 0.95}, "Te2": {"Vzz_1e21_V_per_m2": 23.9, "asymmetry": 0.02}}}, "structure": {"cell": {"a": 4.415, "b": 15.339, "c": 11.829}, "sites": [["K", "4c", 0, 0.2504, 0.25], ["Zn", "4c", 0, 0.5381, 0.25], ["Pu", "4a", 0, 0, 0], ["Te", "4c", 0, 0.9302, 0.25], ["Te", "8f", 0, 0.3649, 0.5663]], "relaxed_in": "r²SCAN+rVV10", "starting_structure": "a calculated one from the Alexandria database"}, "ground_state": {"method": "r²SCAN+rVV10", "program": "dft", "energy_above_hull_meV_per_atom": 9, "magnetic_order": "ferromagnetic", "kind_of_order_is_decided_in_this_method": false}, "notes_on_the_results": {"notes": ["In 10²¹ V/m², Vzz comes out as +12.8 (asymmetry 0.20) at Pu. That isn't given as a value, since the f shell may be partly filled, and this calculation can't be relied on for which of its orbitals are filled.", "Where the asymmetry is near 1, Vzz's sign and axis say little.", "The remaining notes are on the crystal's structure and ground state.", "The ground state's moments on plutonium are the spins alone, without the orbital moments that spin–orbit coupling brings. The real moments on plutonium, and their order, may be quite different, or they may vanish.", "The magnetic order is undecided, since the lowest states are too close to rank with confidence.", "The gap depends on the order: in r²SCAN+rVV10 and on the same k-points, another state, with opposed spins and no net moment, has a gap that is 0.08 eV wider.", "In r²SCAN+rVV10, a gap as narrow as this crystal's is often half the real one, or less."]}, "run_times": {"this_property": ["r²SCAN+rVV10 single point with electric field gradients (12 atoms, 120 k-points, spin-polarised): 1.8 min on 16 vCPUs (Intel Xeon)."]}}